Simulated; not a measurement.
{"formula": "TlMgUBr6", "space_group": "P-31c", "property": "magnetic ground state among collinear orders", "method": {"name": "r²SCAN+U (U = 1 eV on uranium)", "program": "dft", "known_error": "On oxides and halides of Ce and uranium we have tested it on only two measured magnets, which are too few to give its error."}, "notes": ["The moments are spins alone, and a site's is that within a sphere whose radius is about 0.4 of its atom's shortest bond.", "The values with spin–orbit coupling rest on a further run, with no atom moved and the spins started along c. All the others leave it out. A small change in an actinide's spin doesn't show that the coupling matters little.", "The moments on uranium are the spins alone, without the orbital moment, which opposes the spin and is usually as large or larger. The real moments on uranium, and their order, may be quite different, or they may vanish.", "In our tests on UO₂, CeO₂ and CeF₃, the gap in r²SCAN+U was about 1 to 3 eV too narrow (against the measured gaps in Chen and Kaltsoyannis, J. Phys. Chem. C 126, 11426, 2022; Lukens et al., Chemical Science, 2023; and Itoh et al., Journal of Luminescence, 2009).", "With spin–orbit coupling a gap in r²SCAN+U is usually too narrow, so it needn't be nearer the real one than the gap without."], "caution": "Some of these results are doubtful; see the notes after them.", "values": {"magnetic_order": "ferromagnetic", "kind_of_order_is_decided_in_this_method": false, "net_moment_μB_per_formula_unit": 3.0, "magnetisation_T": 0.11, "site_moments_μB": {"U": 2.79}, "with_spin_orbit": {"sizes_of_spin_moments_μB": {"U": 2.68}, "net_spin_moment_μB_per_formula_unit": 2.9}, "without_it_on_the_same_k_points": {"sizes_of_spin_moments_μB": {"U": 2.79}, "net_spin_moment_μB_per_formula_unit": 3.0}, "list_of_orders": [{"order": "parallel spins", "energy_meV_per_magnetic_atom": 0}, {"order": "spins opposed in none of the U–U pairs at 7.30 Å and half at 8.26 Å", "energy_meV_per_magnetic_atom": 0.0}, {"order": "spins opposed in none of the U–U pairs at 7.30 Å and all at 8.26 Å", "energy_meV_per_magnetic_atom": 0.0}, {"order": "spins opposed in 2/3 of the U–U pairs at 7.30 Å and 2/3 at 8.26 Å", "energy_meV_per_magnetic_atom": 0.2}]}, "structure": {"cell": {"a": 7.302, "c": 14.208}, "sites": [["Tl", "2b", 0, 0, 0], ["Mg", "2c", "1/3", "2/3", 0.25], ["U", "2d", "2/3", "1/3", 0.25], ["Br", "12i", 0.0241, 0.3803, 0.1379]], "relaxed_in": "r²SCAN+U (U = 1 eV on uranium)", "starting_structure": "a calculated one from the Alexandria database"}, "ground_state": {"method": "r²SCAN+U", "program": "dft", "energy_above_hull_meV_per_atom": 43}, "notes_on_the_results": {"notes": ["By their coarse meshes of k-points, the list's energies can be several meV off.", "The magnetic order is undecided, since the lowest states are too close to rank with confidence. One of them has opposed spins and no net moment, and the values are for another. The spins lie 7.3 Å or more apart and hardly couple, so they would be paramagnetic at all but the lowest temperatures.", "This is the lowest state found from seven collinear starts. The list's distances and energies, per U, are from rougher runs with fewer k-points, on the structure relaxed from parallel spins. The gap depends on the order: in r²SCAN+U and on the same k-points, another state, with opposed spins and no net moment, has a gap that is 0.09 eV wider. The list leaves out further states, from +0.2 up.", "The electrons with a U may settle in several states, and this is the lowest that a search found in this cell."]}}